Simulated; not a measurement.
{"formula": "LaY2In6", "space_group": "P6/mmm", "property": "electric field gradients and quadrupole couplings", "method": {"name": "r²SCAN", "program": "dft", "known_error": "In our tests on 74 crystals, 83 quadrupole couplings of various elements lay typically 10% from the measured ones, and within 25% four times in five, though small ones can be far off."}, "notes": ["The gradients are for atoms at rest. Vzz is the tensor's principal value of largest size. A coupling is the size of eQVzz/h, for the isotope's tabulated quadrupole moment Q (Stone, IAEA, INDC(NDS)-0833, 2021).", "Spin–orbit coupling is left out, which can move the gradients at and beside In. In our tests it moved some heavy elements' by next to nothing, and Bi's in Bi₂Se₃ by over half."], "caution": "Some of these results are doubtful; see the notes after them.", "values": {"sites": {"La": {"Vzz_1e21_V_per_m2": -3.82, "asymmetry": 0.0, "isotope": "139La", "quadrupole_coupling_size_MHz": 19.0, "highest_NQR_line_MHz": 4.07}, "Y": {"Vzz_1e21_V_per_m2": -4.7, "asymmetry": 0.0}, "In": {"Vzz_1e21_V_per_m2": 4.08, "asymmetry": 0.77, "Vzz_axis": "along c", "isotope": "115In", "quadrupole_coupling_size_MHz": 76.2, "highest_NQR_line_MHz": 12.1}}}, "structure": {"cell": {"a": 8.622, "c": 3.66}, "sites": [["La", "1a", 0, 0, 0], ["Y", "2c", "1/3", "2/3", 0], ["In", "6k", 0.3363, 0, 0.5]], "relaxed_in": "r²SCAN", "starting_structure": "a calculated one from the Alexandria database"}, "ground_state": {"method": "r²SCAN", "program": "dft", "energy_above_hull_meV_per_atom": 50, "magnetic_order": "none"}, "notes_on_the_results": {"notes": ["By Löwdin's projections, In's p orbital along the axis of Vzz holds 0.73 electrons, and the two across it 0.74 each on average. These counts move charge from anions to cations, so they compare only between sites with like neighbours, and to about 0.03 electron. In our tests an imbalance of under 0.2 electron followed the gradient poorly.", "At La and Y, a coarser mesh of k-points may change the gradient by up to a quarter, or by 0.04 × 10²¹ V/m² where it is small."]}, "run_times": {"this_property": ["r²SCAN single point with electric field gradients (9 atoms, 2,200 k-points): 16 s on 16 vCPUs (AMD EPYC).", "r²SCAN single point with electric field gradients (9 atoms, 1,088 k-points): 25 s on 4 vCPUs (AMD EPYC).", "r²SCAN single point (9 atoms, 468 k-points): 23 s on 4 vCPUs (AMD EPYC).", "Together these used 7.5 vCPU-minutes."]}}